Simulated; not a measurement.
{"formula": "YSnF7", "space_group": "P2_1/c", "property": "point defect", "of": {"defect": "Y vacancy"}, "method": {"name": "r²SCAN supercell at one k-point, searched from several starting structures in PBEsol, corrected for its size, and set against HSE06's band edges", "program": "VASP 6.6.1, with our DFT code for the band edges and the permittivity, and pydefect 0.10.1 for the correction"}, "notes": ["Charges from +1 to −3 were calculated, in a supercell of 72 atoms whose images lie 10.5 Å apart. There, at one mean-value k-point, away from Γ, VASP relaxed 56 defect structures with PBEsol, and then, with r²SCAN, the best at each charge that the defect held. A relaxation stops, often at its first step in the second functional, once it is predicted to gain under 4 meV more in the first or 8 meV in the second, and that gain is counted. One that runs out of steps may have up to 50 meV left. The size correction (after Kumagai and Oba) uses a static permittivity of 5.8 to 6.6 by axis.", "Only the nearest neighbours are listed, so longer bonds may be left out.", "The remaining notes are on the crystal's structure and ground state.", "The gap of a halide in r²SCAN is typically 25 to 35% too narrow, by our tests."], "caution": "Some of these results are doubtful; see the notes after them.", "values": {"stable_charges": null, "transition_levels": null, "formation_energy_with_fermi_level_at_valence_band_top_eV": null, "formation_energy_with_fermi_level_in_mid_gap_eV": null}, "structure": {"cell": {"a": 8.868, "b": 5.563, "c": 11.966, "beta": 117.62}, "sites": [["Y", "4e", 0.1866, 0.2416, 0.2654], ["Sn", "4e", 0.2719, 0.7433, 0.0431], ["F", "4e", 0.0226, 0.7415, 0.9462], ["F", "4e", 0.0327, 0.5864, 0.7332], ["F", "4e", 0.2558, 0.5448, 0.1741], ["F", "4e", 0.2723, 0.0252, 0.1426], ["F", "4e", 0.2782, 0.055, 0.4553], ["F", "4e", 0.2908, 0.5492, 0.4171], ["F", "4e", 0.479, 0.2268, 0.3605]], "relaxed_in": "r²SCAN", "starting_structure": "a calculated one from the Materials Project"}, "ground_state": {"method": "r²SCAN", "program": "our DFT code", "energy_above_hull_meV_per_atom": 0, "magnetic_order": "none"}, "notes_on_the_results": {"notes": ["The band edges are HSE06's, by our DFT code, 7.7 eV apart. Aligned by the mean electrostatic potential, HSE06's valence-band top lies 1.08 eV below r²SCAN's, and its conduction-band bottom 0.35 eV above r²SCAN's, whose gap is 6.24 eV with the supercell's settings. These values leave out spin–orbit coupling, which hardly changes the ground state's gap. Unless it is said below, a deep level stays put while those edges move, so its depth changes by that edge's shift.", "The defect's levels aren't settled, since at a charge of +1 a run didn't finish or didn't settle.", "The study goes on without counting those runs of the defect, so none of the numbers below is settled. As the Fermi level rises through the gap, the defect's charge goes from +1 to 0, then −1, then −3. (+1/0) lies 0.74 eV above the valence-band top and 6.92 eV below the conduction-band bottom. (0/−1) lies 2.05 eV above the valence-band top and 5.62 eV below the conduction-band bottom. (−1/−3) lies 3.55 eV above the valence-band top and 4.11 eV below the conduction-band bottom. It takes more than one electron at once, but there the charge −2 lies 0.06 eV higher, so near that a negative U isn't shown.", "At a charge of −3, its 8 nearest F (at first 2.17 to 2.35 Å away) move by up to 0.5 Å outwards. At a charge of −1, one F atom nearby moves 1.9 Å, into the empty site, and then has 1 F at 1.44 Å. At a charge of 0, with one unpaired electron and 69% of the atoms' spin on three F, one F atom nearby moves 1.9 Å, into the empty site, and then has 1 F at 1.41 Å. At a charge of +1, one F atom nearby moves 1.8 Å, into the empty site, and then has 1 F at 1.39 Å.", "Formation energy, not settled: 3.72 eV with the Fermi level in mid-gap (5.32 eV at the valence-band top and −7.78 eV at the conduction-band bottom), under the conditions of growth that favour the defect most, with a chemical potential, counted from the element at 0 K, of −15.28 eV for Y, in equilibrium with F₂ gas at 1000 K and 1 bar and solid SnF₄ from the Materials Project. Under the conditions that favour it least, it costs 6.95 eV more. Where the energy is below zero, the defect would form until it had moved the Fermi level.", "At a charge of −1 the defect can capture an electron from the conduction-band bottom, which frees 4.05 eV. Its luminescence isn't settled, since its levels aren't, so these numbers are only for information. The atoms then rearrange, by 13.0 amu^½ Å in mass-weighted distance, and give 4.21 eV to phonons, which is more than that, so it gives off no light. Of that relaxation, 0.26 eV is the correction for the cell's size, mostly for the ions' polarisation beyond it. The motion and its forces are only those within the cell. An atom moves by 1.5 Å or more, so that distance is too long if a like site lies nearer. By the forces that set off that motion, the phonons' mean energy is 62 meV, and so the Huang–Rhys factor is 68. The two states' parabolas cross 0.00 eV up, which is the classical barrier to capture without light. Any error in HSE06's gap passes into these energies. This capture is at the level (−1/−2), 3.62 eV above the valence-band top and 4.05 eV below the conduction-band bottom. That isn't among the levels above, since the state at a charge of −2 misses being stable by 0.06 eV where it comes nearest. In that state, with one unpaired electron and 67% of the atoms' spin on two F, its 8 nearest F (at first 2.17 to 2.35 Å away) move by up to 0.5 Å outwards.", "At a charge of +1 and −1 at least one starting structure didn't settle, or rearranged the whole cell, and is left out. At a charge of −1 or above, the vacancy's holes can bond the anions around it in many ways. So further starting structures brought those anions together, or moved one towards the empty site. The most promising new structures, if any, were also relaxed in r²SCAN, and count where it finds them clearly lower. A still lower one isn't ruled out. (+1/0) lies inside r²SCAN's own valence band, and is in the gap only if it really stays put while that edge moves to HSE06's."], "on_the_method": {"known_error": "This sort of defect wasn't checked systematically, but donors' levels deeper than 0.1 eV were 0.4 eV from measured ones on average, and anion vacancies' 0.6 eV; formation energies were 0.5 eV off for Schottky and Frenkel pairs, nearly all in halides, and a like calculation of neutral oxygen vacancies was 0.8 eV off."}}, "run_times": {"this_property": ["Our DFT code, r²SCAN single point (36 atoms, 24 k-points): 19 s on 4 vCPUs (Intel Xeon).", "Our DFT code, HSE06 single point (36 atoms, 12 k-points): 1.7 min on 16 vCPUs (Intel Xeon).", "Our DFT code, r²SCAN single point with band energies (36 atoms, 48 k-points, bands at 4 k-points): 18 s on 16 vCPUs (Intel Xeon).", "Our DFT code, r²SCAN DFPT Γ-point phonons, permittivity and Born charges with their ground state (36 atoms, 24 k-points, further k-points of its own for the field's response): 2.0 min on 16 vCPUs (AMD EPYC).", "pydefect, finite-size charge corrections, 42 runs: 2 to 3 s each on 4 vCPUs, summing to 98 s.", "Its runs, timed or not, include those on the perfect crystal, and any on an element, but not those behind its hull of competing phases."]}}